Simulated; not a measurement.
{"formula": "Ta2Cr4Ge3C3", "space_group": "C2/c", "property": "Bader charges", "method": {"name": "r²SCAN, with Bader's analysis of the density", "program": "our DFT code", "known_error": "In our tests on over 100 crystals, our DFT code's and VASP's mean charges of an element differed by 0.01 e in the median, and by about 0.3 e at most, in perchlorates, where our DFT code's match a calculation with all the electrons."}, "notes": ["A Bader charge is not an oxidation state: in a salt it's usually smaller, and in an alloy it also counts how the atoms share the space.", "Our own script averages the atoms' charges, and gives any maximum of the density on a bond between two like atoms of a non-metal or metalloid to those atoms.", "Electrons between the atoms, as in an electride, count as an atom's unless the density has a maximum there.", "The values leave out spin–orbit coupling.", "The remaining notes are on the crystal's structure and ground state.", "r²SCAN puts the magnetic metals Cr, Fe and Co too low in energy beside many of their compounds, so one that has been made can seem unstable, most of all where that element is among its competing phases.", "A non-collinear magnetic order, of which none was calculated, may be lower.", "r²SCAN can give a metal moments that are too large, or that the real one lacks, and can choose the wrong order."], "caution": "The crystal's structure or ground state is in some doubt; see the notes after the results.", "values": {"mean_charges_e": {"Ta": 1.63, "Cr": 1.03, "Ge": -0.73, "C": -1.72}, "mean_basin_volumes_Å3": {"Ta": 12.5, "Cr": 9.3, "Ge": 17.9, "C": 10.8}}, "structure": {"cell": {"a": 9.245, "b": 5.336, "c": 12.41, "beta": 104.38}, "sites": [["Ta", "8f", 0.0507, 0.084, 0.8993], ["Cr", "8f", 0.1117, 0.4178, 0.0863], ["Cr", "8f", 0.2207, 0.4155, 0.4139], ["Ge", "4e", 0, 0.5428, 0.25], ["Ge", "8f", 0.1867, 0.1039, 0.2496], ["C", "4c", 0.25, 0.25, 0], ["C", "8f", 0.084, 0.2518, 0.5002]], "relaxed_in": "r²SCAN", "starting_structure": "a calculated one from the Open Quantum Materials Database"}, "ground_state": {"method": "r²SCAN", "program": "our DFT code", "energy_above_hull_meV_per_atom": 52, "magnetic_order": "antiferromagnetic"}, "notes_on_the_results": {"notes": ["The remaining notes are on the crystal's structure and ground state.", "Against the structure on which the magnetic orders were first compared, the lowest one's relaxation strains the crystal by up to 3.3% and shifts atoms by up to 0.05 Å."]}, "run_times": {"this_property": ["Our DFT code, r²SCAN single point with Bader charges (24 atoms, 288 k-points, spin-polarised): 7.9 min on 16 vCPUs (Intel Xeon)."]}}